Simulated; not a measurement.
{"formula": "Cd4OS3", "space_group": "Pmn2_1", "property": "surface energy and band edges", "of": {"face": "(0 1 0)", "termination": "Cd, with S at 0.20 Å beneath it as cut"}, "method": {"name": "r²SCAN on a slab, with HSE06 for the band edges that are marked so", "program": "dft", "known_error": "In our tests on ten faces, ionisation energies were on average 0.4 eV off in HSE06 and 0.8 in r²SCAN, and up to 1.1 and 1.7 too low (MgO), and seven faces' affinities 0.3 and 0.4 eV off on average, and up to 0.9 and 1.2; the surface energy is untested."}, "notes": ["The cut breaks 3.8 Cd–O (2.21 Å) and 3.8 Cd–S (2.54 Å) bonds per nm², for the two new faces together.", "The slab is bare and stoichiometric. A learned potential (PET-OMat) chose its cut and starting positions, from which r²SCAN relaxed it, with its middle held. A reconstruction may have been missed.", "The remaining notes are on the crystal's structure and ground state.", "The gap of an oxide of Zn, Cd, In or tetravalent Sn in r²SCAN is often half the real one."], "structure": {"cell": {"a": 8.03, "b": 6.96, "c": 6.507}, "sites": [["Cd", "2a", 0, 0.1262, 0], ["Cd", "2a", 0, 0.8214, 0.4485], ["Cd", "4b", 0.2285, 0.6793, 0.0023], ["O", "2a", 0, 0.8263, 0.1096], ["S", "2a", 0, 0.1543, 0.6091], ["S", "4b", 0.2465, 0.3294, 0.1117]], "relaxed_in": "r²SCAN", "starting_structure": "a calculated one from the Alexandria database", "slab": {"atoms": 48, "thickness_A": 20.9, "surface_cell": {"a": 6.51, "b": 8.03, "gamma": 90.0}}}, "values": {"surface_energy_J_per_m2": 0.52, "ionisation_energy_eV": 6.08, "electron_affinity_eV": 4.94, "ionisation_energy_hse06_eV": 6.49, "electron_affinity_hse06_eV": 4.72, "gap_at_face_eV": 1.14, "tensile_surface_stress_averaged_over_directions_N_per_m": -0.7, "outer_atoms_move_out_from_slab_middle_A": {"Cd": -0.58}}, "ground_state": {"method": "r²SCAN", "program": "dft", "energy_above_hull_meV_per_atom": 37, "magnetic_order": "none"}, "notes_on_the_results": {"notes": ["Another cut of this face gives 0.49 J/m²."]}, "run_times": {"this_property": ["The learned potential PET-OMat, first guess at the structure, which DFT may not use (16 atoms): 8 s on 4 vCPUs (Intel Xeon).", "The learned potential PET-OMat, screening and relaxations of candidate slabs, 3 runs (at most 128 atoms): from 35 s (1 face) to 8.2 min (13 faces) on 16 vCPUs, summing to 9.7 min.", "r²SCAN relaxation in a fixed cell, 2 runs (32 atoms, 6 k-points, cell with vacuum, 4 steps): 58 to 84 s each on 4 vCPUs (Intel Xeon 6975P-C).", "r²SCAN single point, 5 runs: from 11 s (16 atoms, 48 k-points) to 73 s (32 atoms, 8 k-points, cell with vacuum) on 4 vCPUs, summing to 3.0 min.", "r²SCAN relaxation in a fixed cell, 8 runs (cell with vacuum): from 15 s (32 atoms, 9 k-points, 4 steps) to 44 s (48 atoms, 9 k-points, 5 steps) on 16 vCPUs (AMD EPYC), summing to 3.4 min.", "r²SCAN single point, 7 runs (cell with vacuum): from 20 s (32 atoms, 12 k-points) to 32 s (48 atoms, 12 k-points) on 16 vCPUs (AMD EPYC), summing to 3.1 min.", "r²SCAN single point, 7 runs (32 atoms, cell with vacuum): from 14 s (4 k-points) to 33 s (12 k-points) on 4 vCPUs (AMD EPYC), summing to 2.5 min.", "r²SCAN single point with band energies, 5 runs (48 atoms, cell with vacuum): from 51 s (8 k-points, bands at 14 k-points) to 63 s (12 k-points, bands at 20 k-points) on 16 vCPUs (AMD EPYC), summing to 4.6 min.", "r²SCAN single point with band energies, 2 runs (16 atoms, bands at 1 k-point): 9 s (24 k-points) and 26 s (54 k-points) on 4 vCPUs (AMD EPYC).", "HSE06 single point, 6 runs: from 33 s (16 atoms, 54 k-points) to 62 s (32 atoms, 4 k-points, cell with vacuum) on 16 vCPUs (AMD EPYC), summing to 4.7 min.", "Together these used 7.4 vCPU-hours.", "These runs were for 5 cuts of its faces together."]}}